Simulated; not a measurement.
{"formula": "CuCo4InSe8", "space_group": "F-43m", "property": "infrared spectrum", "method": {"name": "r²SCAN, from the harmonic vibrations at Γ and the Born charges", "program": "dft", "known_error": "In our tests of r²SCAN on 200 measured infrared and Raman lines of 41 crystals, half of the frequencies were within 1.6% and nine in ten within 7%, soft ones worst, but no intensity was compared with a measurement."}, "notes": ["By symmetry, the optical modes are 3A1 + 3E, seen in Raman spectra alone; 7T2, seen in both Raman and infrared spectra; and 3T1, seen in neither.", "Only a few kinds of bond are examined in naming a mode's motion, so it may also stretch others.", "The lines are at their harmonic, transverse frequencies. Stability away from Γ wasn't calculated. Intensities are areas, averaged over directions and for a mole of the formula as it's written. A relative one has the largest as 100, and is null where symmetry forbids the line. Only the main shares of the kinetic energy are given.", "The remaining notes are on the crystal's structure and ground state.", "r²SCAN puts Cu's and Ag's filled d levels too high, so such a compound's gap is typically 0.6 to 1.1 eV too narrow, and can close."], "caution": "Some of these results are doubtful; see the notes after them.", "values": {"infrared_active_lines": 7, "strongest_line_cm-1": 247, "its_intensity_km_per_mol": 137, "total_intensity_km_per_mol": 401, "highest_polar_longitudinal_frequency_cm-1": 294, "lines": [{"frequency_cm-1": 93, "symmetry": "T2", "relative_intensity": 14, "raman_active": true, "kinetic_energy": "In 47%, Se 30%, Cu 21%"}, {"frequency_cm-1": 109, "symmetry": "T2", "relative_intensity": 26, "raman_active": true, "kinetic_energy": "Cu 53%, Se 26%"}, {"frequency_cm-1": 111, "symmetry": "T1", "relative_intensity": null, "raman_active": false, "kinetic_energy": "Se 74%, Co 26%"}, {"frequency_cm-1": 150, "symmetry": "T1", "relative_intensity": null, "raman_active": false, "kinetic_energy": "Se 99%"}, {"frequency_cm-1": 166, "symmetry": "E", "relative_intensity": null, "raman_active": true, "kinetic_energy": "Se 100%"}, {"frequency_cm-1": 175, "symmetry": "T2", "relative_intensity": 5, "raman_active": true, "kinetic_energy": "Se 71%, Cu 19%", "motion": "stretches Cu–Se"}, {"frequency_cm-1": 187, "symmetry": "E", "relative_intensity": null, "raman_active": true, "kinetic_energy": "Se 88%"}, {"frequency_cm-1": 201, "symmetry": "T2", "relative_intensity": 32, "raman_active": true, "kinetic_energy": "Se 93%"}, {"frequency_cm-1": 224, "symmetry": "A1", "relative_intensity": null, "raman_active": true, "kinetic_energy": "Se 99%"}, {"frequency_cm-1": 247, "symmetry": "T2", "relative_intensity": 100, "raman_active": true, "kinetic_energy": "Se 61%, In 24%"}, {"frequency_cm-1": 259, "symmetry": "E", "relative_intensity": null, "raman_active": true, "kinetic_energy": "Co 88%", "motion": "stretches Co–Se"}, {"frequency_cm-1": 265, "symmetry": "T1", "relative_intensity": null, "raman_active": false, "kinetic_energy": "Co 73%, Se 27%", "motion": "stretches Co–Se"}, {"frequency_cm-1": 265, "symmetry": "A1", "relative_intensity": null, "raman_active": true, "kinetic_energy": "Se 95%"}, {"frequency_cm-1": 285, "symmetry": "T2", "relative_intensity": 88, "raman_active": true, "kinetic_energy": "Co 72%, Se 27%", "motion": "stretches Co–Se"}, {"frequency_cm-1": 289, "symmetry": "A1", "relative_intensity": null, "raman_active": true, "kinetic_energy": "Co 95%", "motion": "stretches Co–Se"}, {"frequency_cm-1": 293, "symmetry": "T2", "relative_intensity": 27, "raman_active": true, "kinetic_energy": "Co 66%, Se 32%", "motion": "stretches Co–Se"}]}, "structure": {"cell": {"a": 10.216}, "sites": [["Cu", "4a", 0, 0, 0], ["Co", "16e", 0.6277, 0.6277, 0.6277], ["In", "4c", 0.25, 0.25, 0.25], ["Se", "16e", 0.3935, 0.3935, 0.3935], ["Se", "16e", 0.8612, 0.8612, 0.8612]], "relaxed_in": "r²SCAN", "starting_structure": "a calculated one, made by putting other elements into a structure from the Materials Project or the Crystallography Open Database and relaxing it with the learned potential PET-OMat"}, "ground_state": {"method": "r²SCAN", "program": "dft", "energy_above_hull_meV_per_atom": 29, "magnetic_order": "none"}, "notes_on_the_results": {"notes": ["The second strongest line, at 285 cm⁻¹, is 88% as strong as the strongest, so a small error could make them change places.", "The Born charges, as means over directions and each element's atoms, are 0.17 for Cu, −0.07 for Co, 2.33 for In and −0.28 for Se. A line's dipole needn't follow from the mean Born charges, since their principal values run from −0.68 to 1.17 for Co and from −0.81 to 0.78 for Se. A flat surface's strongest phonon polariton, at which the permittivity is −1, lies at 248 cm⁻¹."]}, "run_times": {"this_property": ["r²SCAN DFPT Γ-point phonons, permittivity and Born charges with their ground state (14 atoms, 5×5×5 k-mesh, further k-points of its own for the field's response): 3.0 min on 4 vCPUs (AMD EPYC 9R45)."]}}